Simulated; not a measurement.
{"formula": "Sc2TiZn3", "space_group": "P4/mmm", "property": "magnetic ground state among collinear orders", "method": {"name": "r²SCAN", "program": "dft", "known_error": "On metals with no moment on V to Ni or in an f shell in our tests, it told rightly whether a magnet has a net moment or is an antiferromagnet in 4 of 7, gave moments to 7 of 18 that have no magnetic order, and made weak magnets' moments several times too large. Its competing phases and elements may have used any of our builds. Put on one zero, their energies agreed within 0.13 meV per atom in nine of ten, but about one magnetic run in fifty ended in another state."}, "notes": ["The moments are spins alone, and a site's is that within a sphere whose radius is about 0.4 of its atom's shortest bond.", "r²SCAN can give a metal moments that are too large, or that the real one lacks, and can choose the wrong order."], "caution": "Some of these results are doubtful; see the notes after them.", "values": {"magnetic_order": "antiferromagnetic", "kind_of_order_is_decided_in_this_method": true, "net_moment_μB_per_formula_unit": 0.0, "site_moments_μB": {"Sc": [0.11, -0.11], "Ti": [0.81, -0.81]}, "list_of_orders": [{"order": "the ground state's order (spins opposed in half of the Ti–Ti pairs at 3.30 Å, all at 4.67 Å and all at 9.61 Å)", "energy_meV_per_magnetic_atom": -32}, {"order": "spins opposed in half of the Ti–Ti pairs at 3.30 Å, all at 4.67 Å and none at 9.61 Å", "energy_meV_per_magnetic_atom": -22}, {"order": "spins opposed in none of the Ti–Ti pairs at 3.30 Å, none at 4.67 Å and all at 9.61 Å", "energy_meV_per_magnetic_atom": -3.2}, {"order": "parallel spins", "energy_meV_per_magnetic_atom": 0}, {"order": "spins opposed in all of the Ti–Ti pairs at 3.30 Å, none at 4.67 Å and all at 9.61 Å (0.5 μB on Ti)", "energy_meV_per_magnetic_atom": 2.9}]}, "structure": {"cell": {"a": 3.3, "c": 9.598}, "sites": [["Sc", "2g", 0, 0, 0.3244], ["Ti", "1a", 0, 0, 0], ["Zn", "1d", 0.5, 0.5, 0.5], ["Zn", "2h", 0.5, 0.5, 0.1507]], "relaxed_in": "r²SCAN", "starting_structure": "a calculated one from the Alexandria database"}, "ground_state": {"method": "r²SCAN", "program": "dft", "energy_above_hull_meV_per_atom": 21}, "notes_on_the_results": {"notes": ["By their coarse meshes of k-points, the list's energies can be several meV off.", "Spins are opposed in half of the Ti–Ti pairs at 3.30 Å and in all at 4.67 Å. The spins form alternating (101) layers, 3.1 Å apart.", "This is the lowest state found from eight collinear starts. The list's distances and energies, per Ti, are from rougher runs with fewer k-points, on the structure relaxed from parallel spins. With the two compared states relaxed and with the full k-points, this state lies 29 meV per Ti below parallel spins. The list leaves out further states, from +1.2 up.", "In its magnetic order, a distortion strains the crystal by up to 0.2%, which is averaged out in the structure that is given."]}}